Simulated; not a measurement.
{"formula": "K3NpPu3Se8", "space_group": "R-3m", "property": "band gap", "method": {"name": "HSE06, without phonons or spin–orbit coupling", "program": "dft", "known_error": "We have no test on such magnets, and in our tests on four magnetic dioxides of actinides HSE06 missed the measured gap by 0.3 eV on average."}, "notes": ["The least direct gap is taken within one spin.", "HSE06 with spin–orbit coupling isn't set up here for magnets.", "Spin–orbit coupling, which is left out, splits a partly filled f shell, and may change this gap markedly.", "Coordinates of k are in the reciprocal axes of the conventional cell.", "The remaining notes are on the crystal's structure and ground state.", "A partly filled 5f shell has several states in r²SCAN, and a calculation can end in one that is up to 0.1 eV per atom above the lowest, with another gap and another ranking of the magnetic orders.", "The ground state's moments on neptunium and plutonium are the spins alone, without the orbital moments that spin–orbit coupling brings. The real moments on neptunium and plutonium, and their order, may be quite different, or they may vanish.", "r²SCAN puts the filled 5f levels of neptunium and plutonium too high and the empty ones too low, so the real gap may be much wider than r²SCAN's.", "r²SCAN+rVV10 can choose the wrong magnetic order, or give one to a crystal that really has none."], "caution": "The crystal's structure or ground state is in some doubt; see the notes after the results.", "structure": {"cell": {"a": 8.518, "c": 22.738}, "sites": [["K", "9d", 0.5, 0, 0.5], ["Np", "3a", 0, 0, 0], ["Pu", "9e", 0.5, 0, 0], ["Se", "6c", 0, 0, 0.2635], ["Se", "18h", 0.1618, 0.8382, 0.0679]], "relaxed_in": "r²SCAN+rVV10", "starting_structure": "a calculated one from the Alexandria database"}, "values": {"band_gap_eV": 1.77, "gap_type": "indirect", "valence_top_at": "Γ", "conduction_bottom_at": "zone-boundary point k = (0, 0.5, 1)", "least_direct_gap_eV": 1.93, "least_direct_gap_at": "zone-boundary point k = (0, 0, 1.5)", "band_gap_with_spin_orbit_eV": null}, "ground_state": {"method": "r²SCAN+rVV10", "program": "dft", "energy_above_hull_meV_per_atom": 11, "band_gap_eV": 0.42, "magnetic_order": "ferromagnetic", "kind_of_order_is_decided_in_this_method": false}, "notes_on_the_results": {"notes": ["Both edges belong to the majority spin.", "The remaining notes are on the crystal's structure and ground state.", "The magnetic order is undecided, since an order that lay near or below parallel spins in rougher runs has no final run on this structure.", "Relaxing the crystal in its magnetic order failed or led to another order, so its structure is not its own minimum."]}, "run_times": {"this_property": ["HSE06 single point with band energies, 2 runs (15 atoms, 16 k-points, bands at 5 k-points, spin-polarised): 19 to 29 min each on 16 vCPUs (Intel Xeon).", "PBEsol+U single point, with its SCF unconverged (15 atoms, 9 k-points, spin-polarised): 2.8 min on 4 vCPUs (Intel Xeon).", "PBEsol+U single point, 2 runs (15 atoms, 9 k-points, spin-polarised): 33 s to 11 min each on 4 vCPUs (Intel Xeon).", "PBEsol+U search for the lowest filling of the orbitals (15 atoms, 9 k-points, spin-polarised, light settings): 5.4 min on 4 vCPUs (Intel Xeon).", "Together these used 14 vCPU-hours."]}}